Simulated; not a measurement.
{"formula": "TiAuGa", "space_group": "P6_3/mmc", "property": "altermagnetism and spin splitting", "method": {"name": "r²SCAN", "program": "dft", "known_error": "Its classing of a given order agreed with a second analysis for all 137 antiferromagnets in our tests, so it is as sure as the calculated order and structure."}, "notes": ["The values leave out spin–orbit coupling.", "The remaining notes are on the crystal's structure and ground state.", "r²SCAN can give a metal moments that are too large, or that the real one lacks, and can choose the wrong order."], "caution": "The crystal's structure or ground state is in some doubt; see the notes after the results.", "structure": {"cell": {"a": 4.385, "c": 5.915}, "sites": [["Ti", "2a", 0, 0, 0], ["Au", "2c", "1/3", "2/3", 0.25], ["Ga", "2d", "1/3", "2/3", 0.75]], "relaxed_in": "r²SCAN", "starting_structure": "a calculated one, made by putting other elements into a structure from the Materials Project or the Crystallography Open Database and relaxing it with the learned potential PET-OMat"}, "values": {"is_altermagnet": false, "largest_spin_moment_within_a_sphere_μB": 0.9, "best_other_order_less_best_altermagnet_meV_per_magnetic_atom": -30}, "ground_state": {"method": "r²SCAN", "program": "dft", "energy_above_hull_meV_per_atom": 9, "magnetic_order": "antiferromagnetic"}, "notes_on_the_results": {"notes": ["In the calculated order, spins are parallel out to 2.96 Å, and opposed in 2/3 of the Ti–Ti pairs at 4.39 Å and in 2/3 at 5.29 Å. The real crystal's pattern can be another.", "It isn't an altermagnet, since a translation takes one spin's atoms to the other's, which makes the two spins' bands the same at every k-point. Of the orders that were searched, the best altermagnet lies 30 meV per Ti higher.", "The remaining notes are on the crystal's structure and ground state.", "The crystal lies 9 meV per atom above another structure of this formula, one from our own calculations in space group P6_3mc.", "A non-collinear magnetic order, of which none was calculated, is likely to be lower.", "In its magnetic order, a distortion strains the crystal by up to 0.3%, which is averaged out in the structure that is given."]}}